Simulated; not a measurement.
{"formula": "Bi2Sn3Se6", "space_group": "R-3m", "property": "infrared spectrum", "method": {"name": "r²SCAN+rVV10, from the harmonic vibrations at Γ and the Born charges, with the response to a field in r²SCAN", "program": "dft", "known_error": "In our tests of r²SCAN on 200 measured infrared and Raman lines of 41 crystals, half of the frequencies were within 1.6% and nine in ten within 7%, soft ones worst, but no intensity was compared with a measurement."}, "notes": ["By symmetry, the optical modes are 5A1g + 5Eg, seen in Raman spectra alone; and 5A2u + 5Eu, seen in infrared spectra alone.", "Only a few kinds of bond are examined in naming a mode's motion, so it may also stretch others.", "The lines are at their harmonic, transverse frequencies. Stability away from Γ wasn't calculated. Intensities are areas, averaged over directions and for a mole of the formula as it's written. A relative one has the largest as 100, and is null where symmetry forbids the line. Brackets give the direction of the field that is absorbed. Only the main shares of the kinetic energy are given.", "The remaining notes are on the crystal's structure and ground state.", "Without spin–orbit coupling, the gap in r²SCAN+rVV10 of a compound of Pb, Bi or Po can be far wider than the real one, as it is in PbTe and Bi₂Te₃.", "With spin–orbit coupling a gap in r²SCAN+rVV10 is usually too narrow, so it needn't be nearer the real one than the gap without."], "caution": "Some of these results are doubtful; see the notes after them.", "structure": {"cell": {"a": 4.19, "c": 60.455}, "sites": [["Bi", "6c", 0, 0, 0.4522], ["Sn", "3a", 0, 0, 0], ["Sn", "6c", 0, 0, 0.2751], ["Se", "6c", 0, 0, 0.0867], ["Se", "6c", 0, 0, 0.1894], ["Se", "6c", 0, 0, 0.3623]], "relaxed_in": "r²SCAN+rVV10", "starting_structure": "a calculated one, made by putting other elements into a structure from the Materials Project or the Crystallography Open Database and relaxing it with the learned potential PET-OMat"}, "values": {"infrared_active_lines": 10, "strongest_line_cm-1": null}, "ground_state": {"method": "r²SCAN+rVV10", "program": "dft", "energy_above_hull_meV_per_atom": 22, "magnetic_order": "none"}, "notes_on_the_results": {"notes": ["In r²SCAN+rVV10 the gap is only 0.29 eV, under the 0.3 eV that we ask of an infrared spectrum. So the spectrum's numbers are only as calculated, and none but the number of lines counts as a value.", "The Born charges, as means over directions and each element's atoms, are 6.10 for Bi, 4.87 for Sn and −4.47 for Se. A line's dipole needn't follow from the mean Born charges, since their principal values run from 3.51 to 7.39 for Bi, from 3.19 to 5.65 for Sn and from −5.45 to −1.24 for Se.", "Spin–orbit coupling closes the gap in r²SCAN+rVV10, so these values, which leave it out, may be far off.", "The remaining notes are on the crystal's structure and ground state.", "Spin–orbit coupling takes the ground state's density of states at the Fermi level from 0.00 to 0.04 per eV per atom."]}, "run_times": {"this_property": ["r²SCAN+rVV10 finite-difference Γ-point phonons with their ground state, 2 runs (11 atoms): 2.8 min (169 k-points) and 7.2 min (529 k-points) on 16 vCPUs (Intel Xeon).", "r²SCAN DFPT permittivity and Born charges with their ground state (11 atoms, 169 k-points, 1,352-point k-mesh for the density and further k-points of its own for the field's response): 5.0 min on 16 vCPUs (AMD EPYC).", "Together these used 4.0 vCPU-hours."]}}